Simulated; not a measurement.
{"formula": "Ca4PtGe3", "space_group": "Pmm2", "property": "orbital make-up of the electronic states", "method": {"name": "r²SCAN, with Löwdin's projections of the states", "program": "our DFT code", "known_error": "In our tests on 61 crystals, our DFT code and VASP agreed within 0.05 eV on a centre and 1 point on a share nine times in ten, but another choice of orbitals often changes a share by 10 to 60% of itself, and typically moves a centre by 0.1 eV, or by 0.3 for an early metal's d and 0.7 for a metal's p."}, "notes": ["Our DFT code projects the states on free atoms' orbitals, made orthogonal by Löwdin's method, and our own script averages over energy, so counts and shares are approximate.", "A shell's centre is the mean energy of the middle 80% of its filled states, over all its element's atoms, and its marks are the means around their 10% and 90% points. Its count includes its share of the bonds, so a formally empty shell has one too.", "Energies are from the Fermi level, and states are counted down to −12 eV, or −17 for Ge 4s and Ge 4p. A shell may have gaps between its marks, so its centre is a mean and needn't be a level. Weight in a distant band can pull a mark far out, and the centre too.", "Densities of states are of both spins, and are converged to about 5%, except beside narrow peaks and in dips. Those at the Fermi level are averaged over about 0.1 eV, so beside a steep edge they take in its tail.", "The rest of the states lies in shells that aren't named, such as most elements' outer s, or in no orbital, as between the atoms. Most metals' empty p shells aren't projected on, so their neighbours' counts and shares take in part of that weight.", "The empty d shell of Ca is projected on for the shares, and not for the counts.", "The d shell of Ca is wide enough to take in part of the neighbours' states, so its weight at the Fermi level can be too high.", "These states are calculated without spin–orbit coupling, which would split Pt 5d."], "structure": {"cell": {"a": 4.068, "b": 4.528, "c": 10.699}, "sites": [["Ca", "1a", 0, 0, 0], ["Ca", "1b", 0, 0.5, 0.4879], ["Ca", "1c", 0.5, 0, 0.7125], ["Ca", "1d", 0.5, 0.5, 0.2145], ["Pt", "1a", 0, 0, 0.2889], ["Ge", "1b", 0, 0.5, 0.7756], ["Ge", "1c", 0.5, 0, 0.4197], ["Ge", "1d", 0.5, 0.5, 0.9246]], "relaxed_in": "r²SCAN", "starting_structure": "a calculated one from the Alexandria database"}, "values": {"filled_shells": {"Pt 5d": {"electrons_per_atom": 9.3, "centre_eV": -3.39, "lower_mark_eV": -4.4, "upper_mark_eV": -2.1}, "Ge 4s": {"electrons_per_atom": 1.6, "centre_eV": -8.58, "lower_mark_eV": -10.6, "upper_mark_eV": -4.3}, "Ge 4p": {"electrons_per_atom": 3.6, "centre_eV": -2.51, "lower_mark_eV": -5.4, "upper_mark_eV": -0.6}}, "states_at_the_fermi_level_per_eV_per_atom": 0.54, "mean_states_per_eV_per_atom_in_ranges_from_the_fermi_level": {"−1.5 to 0 eV": 0.43, "−0.3 to 0 eV": 0.45, "0 to 0.3 eV": 0.54, "0 to 1.5 eV": 0.53}, "shares_at_the_fermi_level_percent": {"Ca 3d": 39, "Ge 4p": 29, "Pt 5d": 6, "Ge 4s": 2, "the rest": 23}, "states_at_the_fermi_level_per_eV_per_atom_of_its_element": {"Ca 3d": 0.42, "Pt 5d": 0.27, "Ge 4s": 0.036, "Ge 4p": 0.42}}, "ground_state": {"method": "r²SCAN", "program": "our DFT code", "energy_above_hull_meV_per_atom": 54, "magnetic_order": "none"}, "notes_on_the_results": {"notes": ["Within 1.5 eV of the Fermi level the density of states, per eV and atom and averaged over about 0.1 eV, is highest (0.65) at +1.30 eV. Within 1.5 eV of the Fermi level it is lowest (0.34) at −0.75 eV."]}, "run_times": {"this_property": ["Our DFT code, r²SCAN single point with density of states, 2 runs (8 atoms, 288 k-points, 1,440-point k-mesh for the density of states): 36 to 38 s each on 16 vCPUs (AMD EPYC).", "Of these, the runs added for the analysis of the shells (methods run: r²SCAN) used 10 vCPU-minutes.", "Of these, the runs added for the analysis of the Fermi level (methods run: r²SCAN) used 9.6 vCPU-minutes.", "A calculation may also rest on runs that weren't added for it."]}}